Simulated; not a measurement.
{"formula": "ZnMn3O10", "space_group": "P1", "property": "Bader charges", "method": {"name": "r²SCAN+U+rVV10 (U = 1.7 eV on Mn), with Bader's analysis of the density", "program": "our DFT code", "known_error": "In our tests on over 100 crystals, our DFT code's and VASP's mean charges of an element differed by 0.01 e in the median, and by about 0.3 e at most, in perchlorates, where our DFT code's match a calculation with all the electrons."}, "notes": ["Sites are numbered by element in the order of the structure's list, and are given only where an element's atoms differ by 0.05 e or more.", "A Bader charge is not an oxidation state: in a salt it's usually smaller, and in an alloy it also counts how the atoms share the space.", "Our own script averages the atoms' charges, and gives any maximum of the density on a bond between two like atoms of a non-metal or metalloid to those atoms.", "The remaining notes are on the crystal's structure and ground state.", "In our tests on oxides, the gap in r²SCAN with a U missed measured ones by 0.5 eV on average, and was about as often too wide as too narrow.", "r²SCAN+U+rVV10 can choose the wrong magnetic order, or give one to a crystal that really has none."], "caution": "The crystal's structure or ground state is in some doubt; see the notes after the results.", "values": {"mean_charges_e": {"Zn": 1.36, "Mn": 2.0, "O": -0.74}, "charges_of_unlike_sites_e": {"O1": 0.04, "O2": -1.1, "O3": -1.02, "O4": -1.1, "O5": -0.08, "O6": -1.1, "O7": -1.01, "O8": -1.02, "O9": 0.09, "O10": -1.02, "O11": -1.02, "O12": -1.02, "O13": -1.0, "O14": -1.1, "O15": -0.01, "O16": 0.01, "O17": -1.1, "O18": -1.02, "O19": -0.04, "O20": -1.1}, "mean_basin_volumes_Å3": {"Zn": 10.7, "Mn": 6.7, "O": 13.6}}, "structure": {"cell": {"a": 7.564, "b": 7.569, "c": 7.898, "alpha": 66.35, "beta": 84.08, "gamma": 60.12}, "sites": [["Zn", "1a", 0, 0, 0], ["Zn", "1a", 0.0613, 0.7895, 0.432], ["Mn", "1a", 0.1736, 0.1791, 0.2162], ["Mn", "1a", 0.3163, 0.4668, 0.2145], ["Mn", "1a", 0.4589, 0.7516, 0.2154], ["Mn", "1a", 0.6029, 0.0371, 0.2156], ["Mn", "1a", 0.7452, 0.3234, 0.2141], ["Mn", "1a", 0.8884, 0.61, 0.2141], ["O", "1a", 0.0618, 0.3973, 0.716], ["O", "1a", 0.0653, 0.7035, 0.0684], ["O", "1a", 0.1444, 0.3565, 0.3483], ["O", "1a", 0.2201, 0.016, 0.0725], ["O", "1a", 0.2604, 0.6656, 0.7101], ["O", "1a", 0.3124, 0.6143, 0.3594], ["O", "1a", 0.3466, 0.2904, 0.0842], ["O", "1a", 0.427, 0.9247, 0.3499], ["O", "1a", 0.4452, 0.5632, 0.7214], ["O", "1a", 0.4866, 0.5822, 0.0806], ["O", "1a", 0.5742, 0.2089, 0.348], ["O", "1a", 0.6346, 0.8639, 0.0817], ["O", "1a", 0.7157, 0.4976, 0.3459], ["O", "1a", 0.7481, 0.175, 0.0695], ["O", "1a", 0.7816, 0.051, 0.7244], ["O", "1a", 0.8129, 0.8878, 0.7058], ["O", "1a", 0.8429, 0.7713, 0.3596], ["O", "1a", 0.9176, 0.4333, 0.0807], ["O", "1a", 0.9707, 0.3049, 0.7151], ["O", "1a", 0.996, 0.0871, 0.3607]], "relaxed_in": "r²SCAN+U+rVV10 (U = 1.7 eV on Mn)", "starting_structure": "a calculated one from the Alexandria database"}, "ground_state": {"method": "r²SCAN+U+rVV10", "program": "our DFT code", "energy_above_hull_meV_per_atom": 77, "magnetic_order": "ferromagnetic"}, "notes_on_the_results": {"notes": ["The basins leave out 7% of the cell, where the density is under 0.001 electrons per bohr³.", "The remaining notes are on the crystal's structure and ground state.", "The crystal's relaxation moved far from the starting structure.", "The crystal's relaxation began in space group R-3 with 28 atoms in the primitive cell, and didn't keep that symmetry.", "The crystal holds O₂ or O₃ units that are hardly reduced. They gain from oxygen's fitted energy without having reacted, so it looks more stable than it is."]}, "run_times": {"this_property": ["Our DFT code, r²SCAN+U+rVV10 single point with Bader charges (28 atoms, 100 k-points, spin-polarised): 3.0 min on 16 vCPUs (AMD EPYC)."]}}